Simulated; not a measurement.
{"formula": "Hf6CuP2", "space_group": "P-62m", "property": "electric field gradients and quadrupole couplings", "method": {"name": "r²SCAN", "program": "dft", "known_error": "In our tests on 74 crystals, 83 quadrupole couplings of various elements lay typically 10% from the measured ones, and within 25% four times in five, though small ones can be far off."}, "notes": ["The gradients are for atoms at rest. Vzz is the tensor's principal value of largest size. A coupling is the size of eQVzz/h, for the isotope's tabulated quadrupole moment Q (Stone, IAEA, INDC(NDS)-0833, 2021). A site's number counts its element's sites in the structure's order.", "Spin–orbit coupling is left out, which can move the gradients at and beside Hf. In our tests it moved some heavy elements' by next to nothing, and Bi's in Bi₂Se₃ by over half."], "caution": "Some of these results are doubtful; see the notes after them.", "values": {"sites": {"Hf1": {"Vzz_1e21_V_per_m2": -19.7, "asymmetry": 0.34, "isotope": "177Hf", "quadrupole_coupling_size_MHz": 1602, "highest_NQR_line_MHz": 339}, "Hf2": {"Vzz_1e21_V_per_m2": 8.86, "asymmetry": 0.65, "isotope": "177Hf", "quadrupole_coupling_size_MHz": 722, "highest_NQR_line_MHz": 148}, "Cu": {"Vzz_1e21_V_per_m2": 0.43, "asymmetry": 0.0, "Vzz_axis": "along c", "isotope": "63Cu", "quadrupole_coupling_size_MHz": 2.3, "highest_NQR_line_MHz": 1.15}, "P": {"Vzz_1e21_V_per_m2": 0.02}}}, "structure": {"cell": {"a": 7.228, "c": 3.609}, "sites": [["Hf", "3f", 0.4125, 0, 0], ["Hf", "3g", 0.7459, 0, 0.5], ["Cu", "1a", 0, 0, 0], ["P", "2d", "1/3", "2/3", 0.5]], "relaxed_in": "r²SCAN", "starting_structure": "a calculated one from the Alexandria database"}, "ground_state": {"method": "r²SCAN", "program": "dft", "energy_above_hull_meV_per_atom": 63, "magnetic_order": "none"}, "notes_on_the_results": {"notes": ["By Löwdin's projections, Cu's d orbitals hold 9.53 electrons, and dxy + dx²−y² − (dxz + dyz)/2 − dz² is +0.04, with z along the axis of Vzz. These counts move charge from anions to cations, so they compare only between sites with like neighbours, and to about 0.03 electron. A positive imbalance makes Vzz more positive, but uneven p orbitals, which aren't counted, often outweigh it.", "At Hf1, Hf2 and P, a coarser mesh of k-points may change the gradient by up to a quarter, or by 0.04 × 10²¹ V/m² where it is small.", "At P the asymmetry comes out as 0.00. Only Vzz is given as a value, and it shows only that the gradient is near zero, since in a metal so small a one may be mostly the k-mesh's noise."]}, "run_times": {"this_property": ["r²SCAN single point with electric field gradients (9 atoms, 3,312 k-points): 26 s on 16 vCPUs (AMD EPYC).", "r²SCAN single point with electric field gradients (9 atoms, 1,458 k-points): 2.1 min on 4 vCPUs (Intel Xeon).", "r²SCAN single point (9 atoms, 686 k-points): 83 s on 4 vCPUs (Intel Xeon).", "Together these used 21 vCPU-minutes."]}}